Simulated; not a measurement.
{"formula": "FeScO2Cl2", "space_group": "Pmm2", "property": "Bader charges", "method": {"name": "r²SCAN+U+rVV10 (U = 2.5 eV on Fe), with Bader's analysis of the density", "program": "our DFT code", "known_error": "In our tests on over 100 crystals, our DFT code's and VASP's mean charges of an element differed by 0.01 e in the median, and by about 0.3 e at most, in perchlorates, where our DFT code's match a calculation with all the electrons."}, "notes": ["Sites are numbered by element in the order of the structure's list, and are given only where an element's atoms differ by 0.05 e or more.", "A Bader charge is not an oxidation state: in a salt it's usually smaller, and in an alloy it also counts how the atoms share the space.", "Our own script averages the atoms' charges, and gives any maximum of the density on a bond between two like atoms of a non-metal or metalloid to those atoms.", "The remaining notes are on the crystal's structure and ground state.", "In our tests on oxides, the gap in r²SCAN with a U missed measured ones by 0.5 eV on average, and was about as often too wide as too narrow.", "r²SCAN+U+rVV10 can choose the wrong magnetic order, or give one to a crystal that really has none."], "structure": {"cell": {"a": 3.381, "b": 3.876, "c": 7.979}, "sites": [["Fe", "1a", 0, 0, 0], ["Sc", "1d", 0.5, 0.5, 0.2306], ["O", "1b", 0, 0.5, 0.0675], ["O", "1c", 0.5, 0, 0.1538], ["Cl", "1b", 0, 0.5, 0.4594], ["Cl", "1c", 0.5, 0, 0.7878]], "relaxed_in": "r²SCAN+U+rVV10 (U = 2.5 eV on Fe)", "starting_structure": "a calculated one from the Open Quantum Materials Database"}, "values": {"mean_charges_e": {"Fe": 1.85, "Sc": 2.07, "O": -1.31, "Cl": -0.65}, "charges_of_unlike_sites_e": {"Cl1": -0.7, "Cl2": -0.59}, "mean_basin_volumes_Å3": {"Fe": 8.5, "Sc": 8.8, "O": 13.3, "Cl": 30.3}}, "ground_state": {"method": "r²SCAN+U+rVV10", "program": "our DFT code", "energy_above_hull_meV_per_atom": 29, "magnetic_order": "antiferromagnetic"}, "run_times": {"this_property": ["Our DFT code, r²SCAN+U+rVV10 single point with Bader charges (24 atoms, 108 k-points, spin-polarised): 73 s on 16 vCPUs (Intel Xeon)."]}}